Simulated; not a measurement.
{"formula": "Na5AuSb2", "space_group": "R-3m", "property": "effective masses", "method": {"name": "r²SCAN+rVV10 without spin–orbit coupling or phonons, as the bare bands' conductivity masses, averaged over each edge's carriers at 300 K", "program": "The DFT code and BoltzTraP2 26.3.1", "known_error": "In our tests against HSE06 with spin–orbit coupling, r²SCAN's mean masses were 8% off for the electrons of 12 semiconductors and 13% off for the holes of nine, which were mostly too light."}, "notes": ["A carrier's mass is the harmonic mean over directions.", "The distance to the next band is the least at one k-point, among the states within 0.1 eV of the edge.", "Spin–orbit coupling on its heavy atoms can change the masses markedly.", "Spin–orbit coupling splits a degenerate valence top, and can make the holes' density-of-states mass lighter.", "Coordinates of k are in the reciprocal axes of the conventional cell.", "The remaining notes are on the crystal's structure and ground state.", "Without spin–orbit coupling, a narrow gap in r²SCAN+rVV10 of a compound of Sb, Te, Hg or Tl can be too wide as well as too narrow.", "With spin–orbit coupling a gap in r²SCAN+rVV10 is usually too narrow, so it needn't be nearer the real one than the gap without."], "values": {"electron_mass_mₑ": 0.5, "electron_masses_by_direction_mₑ": {"in the ab plane": 0.47, "along c": 0.59}, "electron_density_of_states_mass_mₑ": 1.6, "effective_density_of_conduction_states_at_300_K_per_cm3": 4.9e+19, "conduction_bottom_at": "near k = (0.5, 0, 0.2)", "distance_to_the_next_conduction_band_eV": 1.55, "hole_mass_mₑ": 0.71, "hole_masses_by_direction_mₑ": {"in the ab plane": 0.67, "along c": 0.81}, "hole_density_of_states_mass_mₑ": 2.1, "effective_density_of_valence_states_at_300_K_per_cm3": 7.5e+19, "valence_top_at": "zone-boundary point k = (0, 0, 1.5)", "distance_to_the_next_valence_band_eV": 0.0}, "structure": {"cell": {"a": 5.249, "c": 26.983}, "sites": [["Na", "3a", 0, 0, 0], ["Na", "6c", 0, 0, 0.1248], ["Na", "6c", 0, 0, 0.2815], ["Au", "3b", 0, 0, 0.5], ["Sb", "6c", 0, 0, 0.4028]], "relaxed_in": "r²SCAN+rVV10", "starting_structure": "a calculated one from the Open Quantum Materials Database"}, "ground_state": {"method": "r²SCAN+rVV10", "program": "dft", "energy_above_hull_meV_per_atom": 11, "magnetic_order": "none"}, "notes_on_the_results": {"notes": ["Two bands meet at the valence top, to within 5 meV."]}, "run_times": {"this_property": ["r²SCAN+rVV10 single point with band energies, 2 runs (8 atoms, 108 k-points): 7 s (bands at 2 k-points) and 11 s (bands at 35 k-points) on 4 vCPUs (Intel Xeon).", "r²SCAN+rVV10 single point with band energies, 5 runs (8 atoms, 108 k-points): from 6 s (bands at 214 k-points) to 12 s (bands at 320 k-points) on 16 vCPUs (Intel Xeon), summing to 44 s.", "BoltzTraP2, band interpolation and Boltzmann transport (8 atoms, 3 bands, 723 irreducible k-points): 17 s on 4 vCPUs (Intel Xeon).", "Together these used 14 vCPU-minutes."]}}